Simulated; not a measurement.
{"formula": "SeO2", "space_group": "Pmc2_1", "property": "point defect", "of": {"defect": "interstitial H"}, "method": {"name": "r²SCAN+rVV10 supercell at one k-point, searched from several starting structures in PBEsol, corrected for its size, and set against HSE06's band edges", "program": "VASP 6.6.1, with our DFT code for the band edges and the permittivity, and pydefect 0.10.1 for the correction", "known_error": "This sort of defect wasn't checked systematically, but donors' levels deeper than 0.1 eV were 0.4 eV from measured ones on average, and anion vacancies' 0.6 eV; formation energies were 0.5 eV off for Schottky and Frenkel pairs, nearly all in halides, and a like calculation of neutral oxygen vacancies was 0.8 eV off."}, "notes": ["Charges from +1 to −1 were calculated, in a supercell of 96 atoms whose images lie 10.2 Å apart. There, at one mean-value k-point, away from Γ, VASP relaxed twelve defect structures with PBEsol, and then, with r²SCAN+rVV10, the best at each charge that the defect held. A relaxation stops, often at its first step in the second functional, once it is predicted to gain under 4 meV more in the first or 8 meV in the second, and that gain is counted. One that runs out of steps may have up to 50 meV left. The size correction (after Kumagai and Oba) uses a static permittivity of 5.8 to 18.0 by axis.", "Only its likeliest places were calculated, so a lower one may have been missed. Only the nearest neighbours are listed, so longer bonds may be left out.", "The remaining notes are on the crystal's structure and ground state.", "The gap in r²SCAN+rVV10 is typically 20 to 30% too narrow, by our tests."], "caution": "Some of these results are doubtful; see the notes after them.", "values": {"stable_charges": null, "transition_levels": null, "formation_energy_with_fermi_level_at_valence_band_top_eV": null, "formation_energy_with_fermi_level_in_mid_gap_eV": null}, "structure": {"cell": {"a": 5.081, "b": 4.496, "c": 14.602}, "sites": [["Se", "2a", 0, 0.0252, 0], ["Se", "2a", 0, 0.4576, 0.2522], ["Se", "2b", 0.5, 0.1651, 0.6892], ["Se", "2b", 0.5, 0.4123, 0.9418], ["O", "2a", 0, 0.1024, 0.2321], ["O", "2a", 0, 0.3264, 0.474], ["O", "2b", 0.5, 0.0254, 0.5864], ["O", "2b", 0.5, 0.4428, 0.3397], ["O", "4c", 0.249, 0.4409, 0.669], ["O", "4c", 0.2502, 0.1366, 0.9195]], "relaxed_in": "r²SCAN+rVV10", "starting_structure": "a calculated one from the Materials Project"}, "ground_state": {"method": "r²SCAN+rVV10", "program": "our DFT code", "energy_above_hull_meV_per_atom": 0, "magnetic_order": "none"}, "notes_on_the_results": {"notes": ["The band edges are HSE06's, by our DFT code, 5.1 eV apart. Aligned by the mean electrostatic potential, HSE06's valence-band top lies 0.62 eV below r²SCAN+rVV10's, and its conduction-band bottom 0.45 eV above r²SCAN+rVV10's, whose gap is 4.05 eV with the supercell's settings. Unless it is said below, a deep level stays put while those edges move, so its depth changes by that edge's shift.", "The defect's levels aren't settled, since the perfect crystal itself gains by the distortion that the defect sets off.", "What follows is what came out all the same, and none of it is settled. Started from the distortion around one of the defect's states, the perfect supercell falls by 0.53 eV in PBEsol, and each state's energy may hold a gain of that kind. As the Fermi level rises through the gap, the defect's charge goes from +1 to −1. (+1/−1) lies 3.29 eV above the valence-band top and 1.82 eV below the conduction-band bottom. It takes more than one electron at once, but there the charge 0 lies 0.03 eV higher, so near that a negative U isn't shown.", "At a charge of +1, it has 1 O at 1.03 Å. At a charge of −1, it has 1 O at 1.02 Å, and 2 O atoms have moved 0.9 to 1.1 Å off their sites.", "Formation energy, not settled: 0.69 eV with the Fermi level in mid-gap (−1.86 eV at the valence-band top and −0.39 eV at the conduction-band bottom), under the conditions of growth that favour the defect most, with a chemical potential, counted from the element at 0 K, of −1.07 eV for H, in equilibrium with elemental Se and solid H₂SeO₃ from the Materials Project. Steam and other gaseous compounds are counted only as solids at 0 K, so in a crystal that hydrogen reduces easily the true energy is higher. Where the energy is below zero, the defect would form until it had moved the Fermi level. From H₂ gas at 1000 K and 1 bar, whatever else that would form, H⁺ costs −2.23 eV with the Fermi level at the valence-band top.", "At a charge of −1 the defect can capture a hole from the valence-band top, which frees 3.27 eV. Its luminescence isn't settled, since its levels aren't, so these numbers are only for information. The atoms then rearrange, by 16.6 amu^½ Å in mass-weighted distance, and give 1.82 eV to phonons, so the emission peaks at 1.45 eV. Of that relaxation, 0.22 eV is the correction for the cell's size, mostly for the ions' polarisation beyond it. The motion and its forces are only those within the cell. An atom moves by 1.5 Å or more, so that distance is too long if a like site lies nearer. By the forces that set off that motion, the phonons' mean energy is 61 meV, and so the Huang–Rhys factor is 30. That makes the band 0.79 eV wide at half its height in the cold, and 0.86 eV at 300 K. The two states' parabolas cross 0.29 eV up, which is the classical barrier to capture without light. Any error in HSE06's gap passes into these energies. This capture is at the level (0/−1), 3.27 eV above the valence-band top and 1.85 eV below the conduction-band bottom. That isn't among the levels above, since the state at a charge of 0 misses being stable by 0.03 eV where it comes nearest. In that state, with one unpaired electron and 58% of the atoms' spin on one Se, it has 1 O at 1.02 Å.", "At a charge of −1 at least one starting structure didn't settle, or rearranged the whole cell, and is left out."]}, "run_times": {"this_property": ["Our DFT code, r²SCAN single point (24 atoms, 32 k-points): 18 s on 4 vCPUs (AMD EPYC).", "Our DFT code, r²SCAN single point (24 atoms, 120 k-points): 14 s on 16 vCPUs (AMD EPYC).", "Our DFT code, r²SCAN single point with band energies (24 atoms, 32 k-points, bands at 59 k-points): 22 s on 16 vCPUs (AMD EPYC).", "Our DFT code, r²SCAN single point with band energies, 3 runs (24 atoms): from 23 s (32 k-points, bands at 7 k-points) to 34 s (72 k-points, bands at 4 k-points) on 4 vCPUs (AMD EPYC), summing to 81 s.", "Our DFT code, HSE06 single point with band energies (24 atoms, 18 k-points, bands at 6 k-points): 2.0 min on 16 vCPUs (AMD EPYC).", "Our DFT code, r²SCAN DFPT Γ-point phonons, permittivity and Born charges with their ground state (24 atoms, 32 k-points, further k-points of its own for the field's response): 88 s on 16 vCPUs (AMD EPYC).", "pydefect, finite-size charge corrections, 13 runs: 2 to 4 s each on 4 vCPUs, summing to 37 s.", "Its runs, timed or not, include those on the perfect crystal, and any on an element, but not those behind its hull of competing phases."]}}